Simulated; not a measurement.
{"formula": "La6RuGa3", "space_group": "P2_1/c", "property": "electric field gradients and quadrupole couplings", "method": {"name": "r²SCAN", "program": "dft", "known_error": "In our tests on 74 crystals, 83 quadrupole couplings of various elements lay typically 10% from the measured ones, and within 25% four times in five, though small ones can be far off."}, "notes": ["The gradients are for atoms at rest. Vzz is the tensor's principal value of largest size. A coupling is the size of eQVzz/h, for the isotope's tabulated quadrupole moment Q (Stone, IAEA, INDC(NDS)-0833, 2021). A site's number counts its element's sites in the structure's order.", "At La1, La2, La3 and Ru, a coarser mesh of k-points may change the gradient by up to a quarter, or by 0.04 × 10²¹ V/m² where it is small."], "caution": "Some of these results are doubtful; see the notes after them.", "structure": {"cell": {"a": 5.539, "b": 9.056, "c": 12.635, "beta": 115.11}, "sites": [["La", "4e", 0.0312, 0.185, 0.5505], ["La", "4e", 0.2677, 0.5082, 0.7425], ["La", "4e", 0.395, 0.1521, 0.933], ["Ru", "2a", 0, 0, 0], ["Ga", "2d", 0.5, 0, 0.5], ["Ga", "4e", 0.2224, 0.6509, 0.2445]], "relaxed_in": "r²SCAN", "starting_structure": "a calculated one from the Alexandria database"}, "values": {"sites": {"La1": {"Vzz_1e21_V_per_m2": -5.88, "asymmetry": 0.88, "isotope": "139La", "quadrupole_coupling_size_MHz": 29.3, "highest_NQR_line_MHz": 5.76}, "La2": {"Vzz_1e21_V_per_m2": 2.95, "asymmetry": 0.62, "isotope": "139La", "quadrupole_coupling_size_MHz": 14.7, "highest_NQR_line_MHz": 3.03}, "La3": {"Vzz_1e21_V_per_m2": -6.52, "asymmetry": 0.5, "isotope": "139La", "quadrupole_coupling_size_MHz": 32.5, "highest_NQR_line_MHz": 6.78}, "Ru": {"Vzz_1e21_V_per_m2": -11.0, "asymmetry": 0.1, "isotope": "101Ru", "quadrupole_coupling_size_MHz": 123, "highest_NQR_line_MHz": 36.8}, "Ga1": {"Vzz_1e21_V_per_m2": 7.65, "asymmetry": 0.27, "Vzz_axis": "towards a neighbouring La", "isotope": "69Ga", "quadrupole_coupling_size_MHz": 31.6, "highest_NQR_line_MHz": 16.0}, "Ga2": {"Vzz_1e21_V_per_m2": -3.9, "asymmetry": 0.71, "Vzz_axis": "at 28° to its shortest bond (to La)", "isotope": "69Ga", "quadrupole_coupling_size_MHz": 16.1, "highest_NQR_line_MHz": 8.71}}}, "ground_state": {"method": "r²SCAN", "program": "dft", "energy_above_hull_meV_per_atom": 101, "magnetic_order": "none"}, "notes_on_the_results": {"notes": ["By Löwdin's projections, Ga1's p orbital along the axis of Vzz holds 0.63 electrons, and the two across it 0.83 each on average; Ga2's p orbital along the axis of Vzz holds 0.82 electrons, and the two across it 0.74 each on average. These counts move charge from anions to cations, so they compare only between sites with like neighbours, and to about 0.03 electron. In our tests an imbalance of under 0.2 electron followed the gradient poorly.", "Where the asymmetry is near 1, Vzz's sign and axis say little."]}, "run_times": {"this_property": ["r²SCAN single point with electric field gradients, 2 runs (20 atoms): 59 s (320 k-points) and 84 s (168 k-points) on 16 vCPUs (Intel Xeon).", "r²SCAN single point (20 atoms, 168 k-points): 28 s on 16 vCPUs (AMD EPYC).", "Together these used 46 vCPU-minutes."]}}